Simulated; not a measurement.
{"formula": "KTlSn2F6", "space_group": "C2/c", "property": "Bader charges", "method": {"name": "r²SCAN, with Bader's analysis of the density", "program": "our DFT code", "known_error": "In our tests on over 100 crystals, our DFT code's and VASP's mean charges of an element differed by 0.01 e in the median, and by about 0.3 e at most, in perchlorates, where our DFT code's match a calculation with all the electrons."}, "notes": ["A Bader charge is not an oxidation state: in a salt it's usually smaller, and in an alloy it also counts how the atoms share the space.", "Our own script averages the atoms' charges, and gives any maximum of the density on a bond between two like atoms of a non-metal or metalloid to those atoms.", "The values leave out spin–orbit coupling.", "The remaining notes are on the crystal's structure and ground state.", "Without spin–orbit coupling, the gap in r²SCAN of a halide of Tl or Pb is typically about 10% too narrow.", "With spin–orbit coupling a gap in r²SCAN is usually too narrow, so it needn't be nearer the real one than the gap without."], "structure": {"cell": {"a": 10.002, "b": 12.7, "c": 6.37, "beta": 91.12}, "sites": [["K", "4e", 0, 0.1135, 0.25], ["Tl", "4e", 0, 0.6742, 0.25], ["Sn", "8f", 0.2026, 0.4031, 0.299], ["F", "8f", 0.136, 0.284, 0.1105], ["F", "8f", 0.1428, 0.1852, 0.5855], ["F", "8f", 0.1663, 0.0415, 0.918]], "relaxed_in": "r²SCAN", "starting_structure": "a calculated one from the Alexandria database"}, "values": {"mean_charges_e": {"K": 0.91, "Tl": 0.8, "Sn": 1.52, "F": -0.79}, "mean_basin_volumes_Å3": {"K": 19.5, "Tl": 31.2, "Sn": 24.9, "F": 16.8}}, "ground_state": {"method": "r²SCAN", "program": "our DFT code", "energy_above_hull_meV_per_atom": 42, "magnetic_order": "none"}, "run_times": {"this_property": ["Our DFT code, r²SCAN single point with Bader charges (20 atoms, 90 k-points): 17 s on 16 vCPUs (Intel Xeon)."]}}